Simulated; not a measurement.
{"formula": "Rb3TeBr", "space_group": "Pnma", "property": "relaxed structure and formation energy", "method": {"name": "r²SCAN+rVV10", "program": "dft"}, "notes": ["A learned potential took the relaxation's first steps, and DFT finished it. No distortion of lower symmetry was looked for, except any that an order of spins or orbitals brings, so the crystal may be unstable against one.", "The values with spin–orbit coupling rest on a further run, with no atom moved. All the others leave it out.", "The hull is built from a list of measured and predicted phases of these elements, in the same method. Most of those were relaxed by a learned potential and then loosely by DFT, which in a few left the potential's cell as it was.", "A label such as Rb1 counts that element's sites, in the structure's order.", "The formation energy is relative to bcc Rb, trigonal Te and solid Br₂.", "Our list of phases has no other structure of this formula, so none was compared.", "The gap in r²SCAN+rVV10 is typically 20 to 30% too narrow, by our tests.", "With spin–orbit coupling a gap in r²SCAN+rVV10 is usually too narrow, so it needn't be nearer the real one than the gap without."], "structure": {"cell": {"a": 8.612, "b": 5.627, "c": 17.061}, "sites": [["Rb", "4c", 0.0225, 0.25, 0.135], ["Rb", "4c", 0.1765, 0.25, 0.5205], ["Rb", "4c", 0.3206, 0.25, 0.7735], ["Te", "4c", 0.4312, 0.25, 0.1588], ["Br", "4c", 0.1064, 0.25, 0.9355]], "relaxed_in": "r²SCAN+rVV10", "before_relaxation": {"source": "a calculated one from the Alexandria database", "space_group": "Pnma", "cell": {"a": 9.396, "b": 5.485, "c": 17.366}, "sites": [["Rb", "4c", 0.0342, 0.25, 0.1327], ["Rb", "4c", 0.1636, 0.25, 0.5179], ["Rb", "4c", 0.3243, 0.25, 0.781], ["Te", "4c", 0.4173, 0.25, 0.1627], ["Br", "4c", 0.1238, 0.25, 0.9381]]}}, "values": {"formation_energy_eV_per_atom": -1.486, "energy_above_hull_meV_per_atom": 27, "cohesive_energy_eV_per_atom": 2.78, "band_gap_eV": 2.36, "gap_is_direct": true, "least_direct_gap_eV": 2.36, "density_g_per_cm3": 3.73, "volume_Å3_per_atom": 41.34, "magnetic_order": "none", "formation_energy_with_spin_orbit_eV_per_atom": -1.482, "band_gap_with_spin_orbit_eV": 2.18, "least_direct_gap_with_spin_orbit_eV": 2.18, "dimensions_of_bonding": 3, "is_polar": false, "nearest_neighbours_Å": {"Rb–Br": 3.25, "Rb–Te": 3.54}, "neighbours": {"Rb1": "3 Br (2 at 3.25 and 1 at 3.48 Å) and 2 Te at 3.54 and 3.61 Å [distorted RbBr₃Te₂ trigonal bipyramid]", "Rb2": "3 Br (2 at 3.68 and 1 at 3.78 Å) and 3 Te (1 at 3.72 and 2 at 3.79 Å)", "Rb3": "1 Br at 3.32 Å, 4 Te (2 at 3.72 and 2 at 4.05 Å) and 2 Rb at 3.92 Å", "Te": "9 Rb at 3.54 to 4.05 Å", "Br": "7 Rb at 3.25 to 3.78 Å"}, "lowest_mixture_of_other_formulas": [{"formula": "Rb2Te", "space_group": "Pnma", "share_of_atoms": 0.6, "formation_energy_eV_per_atom": -1.198, "structure_is_from": "the Materials Project"}, {"formula": "RbBr", "space_group": "Pm-3m", "share_of_atoms": 0.4, "formation_energy_eV_per_atom": -1.985, "structure_is_from": "the Materials Project"}], "energy_above_that_mixture_meV_per_atom": 27}, "notes_on_the_results": {"notes": ["The RbBr in the mixture lies 3 meV per atom below its usual form, which is in space group Fm-3m (COD 9009737).", "No moments survive from a start with parallel spins.", "The band gap is direct, at Γ."], "on_the_method": {"known_error": "On compounds with a large volume per atom in our tests, it missed measured formation enthalpies by 0.06 eV per atom and volumes by 1.7% on average. Its competing phases and elements may have used any of our builds. Put on one zero, their energies agreed within 0.13 meV per atom in nine of ten, but about one magnetic run in fifty ended in another state."}}, "run_times": {"relaxation_and_ground_state": ["The learned potential PET-MAD, first guess at the structure, which DFT may not use (20 atoms): 13 s on 4 vCPUs (AMD EPYC).", "r²SCAN+rVV10 single point, 2 runs (20 atoms): 7 s (8 k-points) and 14 s (12 k-points, spin-polarised) on 4 vCPUs (AMD EPYC).", "r²SCAN+rVV10 relaxation, 2 runs (20 atoms): 18 s (60 k-points, 2 steps) and 27 s (12 k-points, 7 steps) on 16 vCPUs (Intel Xeon).", "r²SCAN+rVV10 single point with band energies (20 atoms, 12 k-points, bands at 22 k-points): 9 s on 16 vCPUs (AMD EPYC).", "r²SCAN+rVV10 single point with band energies (20 atoms, 12 k-points, bands at 4 k-points): 9 s on 4 vCPUs (AMD EPYC).", "r²SCAN+rVV10+SOC single point with band energies, 2 runs (20 atoms, 8 k-points): 22 s (bands at 10 k-points) and 23 s (with a search for the band edges over many further k-points) on 16 vCPUs (Intel Xeon).", "Together these used 29 vCPU-minutes."]}}